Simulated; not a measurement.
{"formula": "CaMg5", "space_group": "F-43m", "property": "orbital make-up of the electronic states", "method": {"name": "r²SCAN, with Löwdin's projections of the states", "program": "our DFT code", "known_error": "In our tests on 61 crystals, our DFT code and VASP agreed within 0.05 eV on a centre and 1 point on a share nine times in ten, but another choice of orbitals often changes a share by 10 to 60% of itself, and typically moves a centre by 0.1 eV, or by 0.3 for an early metal's d and 0.7 for a metal's p."}, "notes": ["Our DFT code projects the states on free atoms' orbitals, made orthogonal by Löwdin's method, and our own script averages over energy, so counts and shares are approximate.", "Densities of states are of both spins, and are converged to about 5%, except beside narrow peaks and in dips. Those at the Fermi level are averaged over about 0.1 eV, so beside a steep edge they take in its tail.", "The empty d shell of Ca is projected on for the shares, and not for the counts.", "The d shell of Ca is wide enough to take in part of the neighbours' states, so its weight at the Fermi level can be too high."], "caution": "Some of these results are doubtful; see the notes after them.", "structure": {"cell": {"a": 8.52}, "sites": [["Ca", "4a", 0, 0, 0], ["Mg", "4c", 0.25, 0.25, 0.25], ["Mg", "16e", 0.625, 0.625, 0.625]], "relaxed_in": "r²SCAN", "starting_structure": "a calculated one from the Alexandria database"}, "values": {"states_at_the_fermi_level_per_eV_per_atom": 0.41, "mean_states_per_eV_per_atom_in_ranges_from_the_fermi_level": {"−1.5 to 0 eV": 0.45, "−0.3 to 0 eV": 0.44, "0 to 0.3 eV": 0.47, "0 to 1.5 eV": 0.6}, "shares_at_the_fermi_level_percent": {"Ca 3d": 24, "the rest": 76}, "states_at_the_fermi_level_per_eV_per_atom_of_its_element": {"Ca 3d": 0.59}}, "ground_state": {"method": "r²SCAN", "program": "our DFT code", "energy_above_hull_meV_per_atom": 43, "magnetic_order": "none"}, "notes_on_the_results": {"notes": ["This analysis names no shell of its elements.", "Within 1.5 eV of the Fermi level the density of states, per eV and atom and averaged over about 0.1 eV, is highest (0.84) at +1.00 eV. Within 1.5 eV of the Fermi level it is lowest (0.19) at −0.70 eV.", "The rest of the states lies in shells that aren't named, such as most elements' outer s, or in no orbital, as between the atoms. At the Fermi level it is so large that the named shells are a poor description. Most metals' empty p shells aren't projected on, so their neighbours' counts and shares take in part of that weight."]}, "run_times": {"this_property": ["Our DFT code, r²SCAN single point with density of states (6 atoms, 7×7×7 k-mesh, 14×14×14 k-mesh for the density of states): 65 s on 4 vCPUs (Intel Xeon)."]}}